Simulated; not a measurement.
{"formula": "LaBiCu2O2Te2", "space_group": "P4mm", "property": "band gap under pressure", "method": {"name": "r²SCAN, from cells of slightly less and more volume with the shape and atoms relaxed, at 0 K", "program": "dft", "known_error": "In our tests of r²SCAN on nine mostly stiff crystals without moments, the gap's dE/d ln V was on average 1.0 eV from the measured one and its dE/dP 7 meV per GPa, though a soft crystal's error per GPa can be many times that."}, "notes": ["The remaining notes are on the crystal's structure and ground state.", "r²SCAN puts Cu's and Ag's filled d levels too high, so such a compound's gap is typically 0.6 to 1.1 eV too narrow, and can close.", "With spin–orbit coupling a gap in r²SCAN is usually too narrow, so it needn't be nearer the real one than the gap without."], "caution": "Some of these results are doubtful; see the notes after them.", "values": {"gap_slope_with_pressure_meV_per_GPa": 65.9, "gap_slope_with_log_volume_eV": -4.64, "least_direct_gap_slope_with_log_volume_eV": -4.94, "hydrostatic_bulk_modulus_GPa": 70.4}, "structure": {"cell": {"a": 4.113, "c": 9.483}, "sites": [["La", "1a", 0, 0, 0], ["Bi", "1b", 0.5, 0.5, 0.2513], ["Cu", "2c", 0.5, 0, 0.6305], ["O", "2c", 0.5, 0, 0.1307], ["Te", "1a", 0, 0, 0.4556], ["Te", "1b", 0.5, 0.5, 0.8058]], "relaxed_in": "r²SCAN", "starting_structure": "a calculated one from the Open Quantum Materials Database"}, "ground_state": {"method": "r²SCAN", "program": "dft", "energy_above_hull_meV_per_atom": 60, "band_gap_eV": 0.24, "band_gap_with_spin_orbit_eV": 0.0, "magnetic_order": "none"}, "notes_on_the_results": {"notes": ["With 1% less and more volume (steps of 0.01 in ln V), and the shape and atoms relaxed, the pressure changes by +0.72 and −0.69 GPa, which is a bulk modulus of 70.4 GPa. Each 1% of volume changes a by 0.25% and c by 0.51%.", "The r²SCAN gap changes by +47 meV when squeezed and by −45 meV when stretched, so dE/d ln V is −4.64 eV and dE/dP is 65.9 meV per GPa.", "The least direct gap changes by +50 meV when squeezed and by −48 meV when stretched, so its dE/d ln V is −4.94 eV and its dE/dP is 70.1 meV per GPa.", "In this method a strain lowers the structure's energy, so it is mechanically unstable, and these results are for it with its symmetry kept.", "Spin–orbit coupling closes the gap in r²SCAN, so these values, which leave it out, may be far off."]}, "run_times": {"this_property": ["r²SCAN relaxation in a fixed cell, 5 runs (8 atoms, 256 k-points): from 20 s (1 step) to 43 s (4 steps) on 4 vCPUs (AMD EPYC), summing to 2.4 min.", "r²SCAN single point with band energies, 3 runs (8 atoms, bands at 91 k-points): from 24 s (144 k-points) to 24 s (128 k-points) on 4 vCPUs (AMD EPYC), summing to 72 s.", "Together these used 15 vCPU-minutes."]}}